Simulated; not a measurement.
{"formula": "Cu8Au2Ge", "space_group": "C2/m", "property": "plasma frequency and Fermi velocity", "method": {"name": "r²SCAN", "program": "The DFT code and BoltzTraP2 26.3.1", "known_error": "In our tests on 28 metals, its plasma frequencies missed the measured ones by 13% in the median and were mostly too high, most of all in the magnets Fe and FeSn, at 1.7 and 2.6 times the measured."}, "notes": ["BoltzTraP2 interpolated the bands from 3094 irreducible k-points. The sums over the Fermi surface are at 300 K, without spin–orbit coupling. The plasma frequency is Drude's, unscreened. All electrons are taken to have one mean free path λ, which isn't calculated. Correlations that make electrons heavier are left out."], "values": {"plasma_frequency_eV": 5.71, "rms_fermi_velocity_1e5_m_per_s": 7.41, "resistivity_times_mean_free_path_1e-16_ohm_m2": 11.9, "lowest_plasma_frequency_eV": 4.94, "highest_plasma_frequency_eV": 6.46, "resistivity_times_mean_free_path_along_best_axis_1e-16_ohm_m2": 9.62, "resistivity_times_mean_free_path_along_worst_axis_1e-16_ohm_m2": 15.1}, "structure": {"cell": {"a": 12.915, "b": 5.24, "c": 4.531, "beta": 102.02}, "sites": [["Cu", "4g", 0, 0.2402, 0], ["Cu", "4i", 0.1664, 0, 0.2738], ["Cu", "8j", 0.1625, 0.2467, 0.7782], ["Au", "4i", 0.3381, 0, 0.7194], ["Ge", "2c", 0, 0, 0.5]], "relaxed_in": "r²SCAN", "starting_structure": "a calculated one from the Alexandria database"}, "ground_state": {"method": "r²SCAN", "program": "dft", "energy_above_hull_meV_per_atom": 75, "magnetic_order": "none"}, "notes_on_the_results": {"notes": ["The plasma frequency is 6.46 eV at 25° from c, 5.63 at 17° from [101] and 4.94 along b, with a root mean square of 5.71. On their own k-mesh, these sums have 0.31 states per eV and atom at the Fermi level.", "The resistivity times λ is 9.62 × 10⁻¹⁶ Ω m² at 21° from c, 12.1 at 13° from [101] and 15.1 along b, with a harmonic mean of 11.9."]}, "run_times": {"this_property": ["r²SCAN single point with band energies, 11 runs (11 atoms, 324 k-points): from 9 s (bands at 152 k-points) to 84 s (bands at 773 k-points) on 16 vCPUs, summing to 6.2 min.", "BoltzTraP2, band interpolation and Boltzmann transport, 4 runs (11 atoms, 5 bands): from 8 s (152 irreducible k-points) to 56 s (3,094 irreducible k-points) on 4 vCPUs (AMD EPYC), summing to 83 s.", "Together these used 1.8 vCPU-hours."]}}